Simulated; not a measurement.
{"formula": "C16H14N4", "space_group": "P2_1/c", "property": "electric field gradients and quadrupole couplings", "method": {"name": "r²SCAN+rVV10", "program": "dft", "known_error": "In our tests on 74 crystals, 83 quadrupole couplings of various elements lay typically 10% from the measured ones, and within 25% four times in five, though small ones can be far off."}, "notes": ["The gradients are for atoms at rest. Vzz is the tensor's principal value of largest size. A coupling is the size of eQVzz/h, for the isotope's tabulated quadrupole moment Q (Stone, IAEA, INDC(NDS)-0833, 2021). A site's number counts its element's sites in the structure's order.", "Our tests had no ²H, and no ¹⁴N in a molecule. Where water or a CH₃, NH₃ or NH₄ group turns, a measured coupling is an average, and can be far smaller."], "caution": "Some of these results are doubtful; see the notes after them.", "structure": {"cell": {"a": 14.158, "b": 4.894, "c": 9.433, "beta": 104.31}, "sites": [["C", "4e", 0.0717, 0.1527, 0.0656], ["C", "4e", 0.1556, 0.3248, 0.1434], ["C", "4e", 0.2247, 0.5539, 0.8177], ["C", "4e", 0.2405, 0.1542, 0.2252], ["C", "4e", 0.3017, 0.7105, 0.8967], ["C", "4e", 0.3349, 0.2028, 0.212], ["C", "4e", 0.3959, 0.6594, 0.884], ["C", "4e", 0.4123, 0.0472, 0.2916], ["H", "4e", 0.1301, 0.0416, 0.7189], ["H", "4e", 0.1512, 0.5947, 0.8276], ["H", "4e", 0.1787, 0.0451, 0.564], ["H", "4e", 0.2878, 0.6282, 0.4676], ["H", "4e", 0.3477, 0.1367, 0.6395], ["H", "4e", 0.4564, 0.7196, 0.4457], ["H", "4e", 0.4857, 0.0879, 0.2815], ["N", "4e", 0.0149, 0.6899, 0.4034], ["N", "4e", 0.088, 0.5342, 0.4707]], "relaxed_in": "r²SCAN+rVV10", "starting_structure": "a measured one from the Crystallography Open Database"}, "values": {"sites": {"C1": {"Vzz_1e21_V_per_m2": 3.22, "asymmetry": 0.61}, "C2": {"Vzz_1e21_V_per_m2": 1.17, "asymmetry": 0.96}, "C3": {"Vzz_1e21_V_per_m2": 2.82, "asymmetry": 0.13}, "C4": {"Vzz_1e21_V_per_m2": 2.57, "asymmetry": 0.66}, "C5": {"Vzz_1e21_V_per_m2": 3.19, "asymmetry": 0.03}, "C6": {"Vzz_1e21_V_per_m2": 2.8, "asymmetry": 0.16}, "C7": {"Vzz_1e21_V_per_m2": 2.88, "asymmetry": 0.19}, "C8": {"Vzz_1e21_V_per_m2": 2.97, "asymmetry": 0.14}, "H1": {"Vzz_1e21_V_per_m2": 2.69, "asymmetry": 0.03, "isotope": "2H", "quadrupole_coupling_size_MHz": 0.186, "highest_NQR_line_MHz": 0.141}, "H2": {"Vzz_1e21_V_per_m2": 2.77, "asymmetry": 0.06, "isotope": "2H", "quadrupole_coupling_size_MHz": 0.192, "highest_NQR_line_MHz": 0.147}, "H3": {"Vzz_1e21_V_per_m2": 2.71, "asymmetry": 0.04, "isotope": "2H", "quadrupole_coupling_size_MHz": 0.187, "highest_NQR_line_MHz": 0.142}, "H4": {"Vzz_1e21_V_per_m2": 2.84, "asymmetry": 0.05, "isotope": "2H", "quadrupole_coupling_size_MHz": 0.197, "highest_NQR_line_MHz": 0.15}, "H5": {"Vzz_1e21_V_per_m2": 2.83, "asymmetry": 0.08, "isotope": "2H", "quadrupole_coupling_size_MHz": 0.196, "highest_NQR_line_MHz": 0.15}, "H6": {"Vzz_1e21_V_per_m2": 2.9, "asymmetry": 0.06, "isotope": "2H", "quadrupole_coupling_size_MHz": 0.2, "highest_NQR_line_MHz": 0.153}, "H7": {"Vzz_1e21_V_per_m2": 2.86, "asymmetry": 0.06, "isotope": "2H", "quadrupole_coupling_size_MHz": 0.198, "highest_NQR_line_MHz": 0.151}, "N1": {"Vzz_1e21_V_per_m2": -11.4, "asymmetry": 0.22, "Vzz_axis": "at 69° to its shortest bond (to N)", "isotope": "14N", "quadrupole_coupling_size_MHz": 5.64, "highest_NQR_line_MHz": 4.54}, "N2": {"Vzz_1e21_V_per_m2": -11.7, "asymmetry": 0.23, "Vzz_axis": "at 69° to its shortest bond (to N)", "isotope": "14N", "quadrupole_coupling_size_MHz": 5.78, "highest_NQR_line_MHz": 4.66}}}, "ground_state": {"method": "r²SCAN+rVV10", "program": "dft", "energy_above_hull_meV_per_atom": 264, "magnetic_order": "none"}, "notes_on_the_results": {"notes": ["By Löwdin's projections, N1's p orbital along the axis of Vzz holds 1.59 electrons, and the two across it 1.05 each on average; N2's p orbital along the axis of Vzz holds 1.59 electrons, and the two across it 1.05 each on average. These counts move charge from anions to cations, so they compare only between sites with like neighbours, and to about 0.03 electron. In our tests such counts followed large changes of a gradient, but not always those of about 10%.", "Where the asymmetry is near 1, Vzz's sign and axis say little.", "The remaining notes are on the crystal's structure and ground state.", "Its volume ends 5% smaller than in the measured structure from which it began. The calculation leaves out thermal and zero-point expansion.", "In our tests on crystals of molecules, so narrow a gap in r²SCAN+rVV10 was typically 25 to 40% narrower than HSE06's, which may itself be too narrow."]}, "run_times": {"this_property": ["r²SCAN+rVV10 single point with electric field gradients (68 atoms, 70 k-points): 18 s on 16 vCPUs (AMD EPYC).", "r²SCAN+rVV10 single point (68 atoms, 70 k-points): 41 s on 16 vCPUs (Intel Xeon).", "Together these used 16 vCPU-minutes."]}}